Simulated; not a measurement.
{"formula": "La3Rh7Ir2", "space_group": "R-3m", "property": "Bader charges", "method": {"name": "r²SCAN, with Bader's analysis of the density", "program": "our DFT code", "known_error": "In our tests on over 100 crystals, our DFT code's and VASP's mean charges of an element differed by 0.01 e in the median, and by about 0.3 e at most, in perchlorates, where our DFT code's match a calculation with all the electrons."}, "notes": ["Sites are numbered by element in the order of the structure's list, and are given only where an element's atoms differ by 0.05 e or more.", "A Bader charge is not an oxidation state: in a salt it's usually smaller, and in an alloy it also counts how the atoms share the space.", "Our own script averages the atoms' charges, and gives any maximum of the density on a bond between two like atoms of a non-metal or metalloid to those atoms.", "Electrons between the atoms, as in an electride, count as an atom's unless the density has a maximum there.", "The values leave out spin–orbit coupling."], "structure": {"cell": {"a": 5.343, "c": 26.545}, "sites": [["La", "3a", 0, 0, 0], ["La", "6c", 0, 0, 0.1383], ["Rh", "3b", 0, 0, 0.5], ["Rh", "18h", 0.165, 0.835, 0.4136], ["Ir", "6c", 0, 0, 0.3319]], "relaxed_in": "r²SCAN", "starting_structure": "a calculated one from the Alexandria database"}, "values": {"mean_charges_e": {"La": 1.48, "Rh": -0.51, "Ir": -0.45}, "charges_of_unlike_sites_e": {"La1": 1.59, "La2": 1.42, "Rh1": -0.71, "Rh2": -0.47}, "mean_basin_volumes_Å3": {"La": 19.7, "Rh": 17.7, "Ir": 17.7}}, "ground_state": {"method": "r²SCAN", "program": "our DFT code", "energy_above_hull_meV_per_atom": 50, "magnetic_order": "none"}, "run_times": {"this_property": ["Our DFT code, r²SCAN single point with Bader charges (12 atoms, 500 k-points): 60 s on 4 vCPUs (Intel Xeon)."]}}